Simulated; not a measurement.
{"formula": "Mn3SbO8", "space_group": "P6_3mc", "property": "magnetic moments under pressure", "method": {"name": "r²SCAN+U (U = 1.7 eV on Mn), from cells of slightly less and more volume with the shape and atoms relaxed, at 0 K", "program": "dft", "known_error": "In our tests of r²SCAN on three strongly magnetic metals, the net moment's fall with pressure was within 12% of the measured one in two of them, but three times too small in YFe₂, and in 29 crystals whose d ln m/d ln V was 1 or more, another meta-GGA found no magnetic order in half, and typically differed by a factor of two in the rest."}, "notes": ["The values leave out spin–orbit coupling.", "The remaining notes are on the crystal's structure and ground state.", "r²SCAN+U can choose the wrong magnetic order, or give one to a crystal that really has none."], "caution": "Some of these results are doubtful; see the notes after them.", "structure": {"cell": {"a": 5.798, "c": 9.207}, "sites": [["Mn", "6c", 0.1676, 0.8324, 0], ["Sb", "2b", "1/3", "2/3", 0.277], ["O", "2a", 0, 0, 0.0951], ["O", "2b", "1/3", "2/3", 0.8999], ["O", "6c", 0.1664, 0.8336, 0.3888], ["O", "6c", 0.4814, 0.5186, 0.1269]], "relaxed_in": "r²SCAN+U (U = 1.7 eV on Mn)", "starting_structure": "a calculated one from the Alexandria database"}, "values": {"log_moment_slope_with_log_volume": 0.47, "hydrostatic_bulk_modulus_GPa": 137}, "ground_state": {"method": "r²SCAN+U", "program": "dft", "energy_above_hull_meV_per_atom": 95, "magnetic_order": "ferromagnetic"}, "notes_on_the_results": {"notes": ["With 2% less and more volume (steps of 0.02 in ln V), and the shape and atoms relaxed, in the same magnetic order, the pressure changes by +2.85 and −2.62 GPa, which is a bulk modulus of 137 GPa. Each 1% of volume changes a by 0.31% and c by 0.39%.", "The integral of the spin density's size, which is 0.93 μB per atom, changes by −0.92% when squeezed and by +0.98% when stretched, so d ln m/d ln V is 0.47. The net moment doesn't change.", "A small strain leads to a lower energy, so the structure may be unstable, and these results are for it with its symmetry kept.", "The remaining notes are on the crystal's structure and ground state.", "The ground state's Fermi level lies about 0.5 eV above a gap of about 1.4 eV, with 2 electrons between them for every 24 atoms.", "The crystal comes out as a metal with its U, which suits insulators: a U favours moments, and an order of charges or orbitals that would open a gap can be missed."]}, "run_times": {"this_property": ["r²SCAN+U relaxation in a fixed cell, 5 runs (24 atoms, 486 k-points, spin-polarised): from 58 s (2 steps) to 1.9 min (5 steps) on 16 vCPUs (AMD EPYC), summing to 6.5 min."]}}